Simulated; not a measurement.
{"formula": "La3Pd5Al6", "space_group": "Pmmn", "property": "plasma frequency and Fermi velocity", "method": {"name": "r²SCAN", "program": "The DFT code and BoltzTraP2 26.3.1", "known_error": "In our tests on 28 metals, its plasma frequencies missed the measured ones by 13% in the median and were mostly too high, most of all in the magnets Fe and FeSn, at 1.7 and 2.6 times the measured."}, "notes": ["BoltzTraP2 interpolated the bands from 1197 irreducible k-points. The sums over the Fermi surface are at 300 K, without spin–orbit coupling. The plasma frequency is Drude's, unscreened. All electrons are taken to have one mean free path λ, which isn't calculated. Correlations that make electrons heavier are left out."], "values": {"plasma_frequency_eV": 2.76, "rms_fermi_velocity_1e5_m_per_s": 3.47, "resistivity_times_mean_free_path_1e-16_ohm_m2": 24.4, "lowest_plasma_frequency_eV": 1.51, "highest_plasma_frequency_eV": 4.0, "resistivity_times_mean_free_path_along_best_axis_1e-16_ohm_m2": 12.7, "resistivity_times_mean_free_path_along_worst_axis_1e-16_ohm_m2": 68.3}, "structure": {"origin_choice": 2, "cell": {"a": 4.355, "b": 12.981, "c": 9.707}, "sites": [["La", "2a", 0.25, 0.25, 0.234], ["La", "4e", 0.25, 0.5563, 0.2557], ["Pd", "2a", 0.25, 0.25, 0.6954], ["Pd", "4e", 0.25, 0.1373, 0.9604], ["Pd", "4e", 0.25, 0.5909, 0.6312], ["Al", "2b", 0.25, 0.75, 0.0663], ["Al", "2b", 0.25, 0.75, 0.4715], ["Al", "4e", 0.25, 0.1009, 0.5128], ["Al", "4e", 0.25, 0.5653, 0.9215]], "relaxed_in": "r²SCAN", "starting_structure": "a calculated one from the Alexandria database"}, "ground_state": {"method": "r²SCAN", "program": "dft", "energy_above_hull_meV_per_atom": 55, "magnetic_order": "none"}, "notes_on_the_results": {"notes": ["The plasma frequency is 4.00 eV along a, 2.15 along b and 1.51 along c, with a root mean square of 2.76. On their own k-mesh, these sums have 0.47 states per eV and atom at the Fermi level.", "The resistivity times λ is 12.7 × 10⁻¹⁶ Ω m² along a, 33.7 along b and 68.3 along c, with a harmonic mean of 24.4."]}, "run_times": {"this_property": ["r²SCAN single point with band energies, 11 runs (28 atoms, 84 k-points): from 26 s (bands at 36 k-points) to 2.4 min (bands at 484 k-points) on 16 vCPUs, summing to 17 min.", "BoltzTraP2, band interpolation and Boltzmann transport, 5 runs (28 atoms, 17 bands): from 3 s (36 irreducible k-points) to 11 s (1,197 irreducible k-points) on 4 vCPUs (Intel Xeon), summing to 25 s.", "Together these used 4.5 vCPU-hours."]}}